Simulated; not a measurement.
{"formula": "VOCl", "space_group": "Pmmn", "property": "relaxed structure and ground state", "method": {"name": "BEEF-vdW", "program": "VASP 6.6.1", "in_general": "The crystal is relaxed with density functional theory in VASP, a plane-wave PAW code, using BEEF-vdW, a nonlocal van der Waals functional that was trained on molecules, solids and surfaces, with spin. DFT starts from a learned potential's guess (PET-MAD or PET-OMat) where that lies near the starting structure, and from the starting structure too where the guess goes far. A few collinear magnetic orders are tried wherever a moment survives, and the relaxation keeps the starting symmetry unless such an order lowers it. All this is at 0 K, for perfectly ordered crystals, without zero-point energy, spin–orbit coupling or a Hubbard U. VASP gives the energies, forces and stresses, and our own optimiser moves the atoms and the cell, with the stress corrected for the finite cutoff.", "caveats": ["The ground state's runs didn't search the filling of the open d or f shell, so a state of lower energy, perhaps with a gap, may have been missed."]}, "caution": "Some of these results are doubtful; see the notes after them.", "values": {"volume_Å3_per_atom": 17.55, "density_g_per_cm3": 3.23, "formation_energy_eV_per_atom": -1.888, "band_gap_eV": 0.0, "magnetic_order": "ferromagnetic", "net_spin_moment_μB_per_formula_unit": 2.0, "largest_atomic_spin_moment_μB": 1.55}, "structure": {"origin_choice": 2, "cell": {"a": 3.384, "b": 3.758, "c": 8.28}, "sites": [["V", "2a", 0.25, 0.25, 0.1134], ["O", "2b", 0.25, 0.75, 0.0448], ["Cl", "2b", 0.25, 0.75, 0.6839]], "relaxed_in": "BEEF-vdW", "starting_structure": "a measured one from the Crystallography Open Database", "before_relaxation": {"space_group": "Pmmn", "origin_choice": 2, "cell": {"a": 3.3, "b": 3.78, "c": 7.91}, "sites": [["V", "2a", 0.25, 0.25, 0.1148], ["O", "2b", 0.25, 0.75, 0.0458], ["Cl", "2b", 0.25, 0.75, 0.6721]]}}, "measured": ["Measured at an unlisted temperature: a = 3.300 Å, b = 3.780 Å and c = 7.910 Å (Haase and Brauer, Acta Crystallographica B 31, 2521, 1975; COD 2106692). The relaxed volume is 6.7% larger. In the measured cell, the relaxed fractional coordinates put every atom within 0.10 Å of its measured place."], "notes_on_the_results": {"notes": ["Relaxed VOCl: space group Pmmn, 6 atoms in the primitive cell, 17.55 Å³ per atom, 3.23 g/cm³", "Neighbours: V has 4 O (2 at 1.96 and 2 at 2.14 Å) and 2 Cl at 2.38 Å [VO₄Cl₂ octahedron, angles 80 to 105°]. O has 4 V (2 at 1.96 and 2 at 2.14 Å). Cl has 2 V at 2.38 Å (90° apart). The shortest V–V distance is 3.15 Å.", "The strongest bonds, judged by their lengths, form layers, and the shortest contact between those is Cl–Cl at 3.96 Å.", "DFT ends in this structure both from the starting structure and from a learned potential's guess.", "Formation energy: −1.888 eV per atom, from bcc V (space group Im-3m), O₂ molecules and Cl₂ molecules.", "Magnetism: undecided, since the lowest states are too close to rank with confidence. One has opposed spins and no net moment, and the results here are for another, which is ferromagnetic, with a net moment of 2.00 μB per formula unit (μ₀M = 0.443 T). The pairs that O bridges at over 140° are V–O–V at 3.76 Å (146°). The moments within atomic spheres, whose radii are about 0.4 of each atom's shortest bond and so grow with it, are V 1.55, O −0.04 μB.", "This is the lowest state found from ten collinear starts. On the structure relaxed from parallel spins, rougher runs with fewer k-points give the states these energies in meV per V, by the share of V–V pairs that are opposed: parallel, 0; none at 3.15 Å, none at 3.38 Å, none at 3.76 Å and all at 6.88 Å, +0.2; all at 3.15 Å, none at 3.38 Å, none at 3.76 Å and none at 6.88 Å, +17.7; all at 3.15 Å, none at 3.38 Å, none at 3.76 Å and all at 6.88 Å, +17.9; half at 3.15 Å, all at 3.38 Å, all at 3.76 Å and half at 6.88 Å, +23. With each relaxed and with the full k-points, the best other state lies 0.2 meV per V higher. The list leaves out further states, from +30 up.", "Band gap (BEEF-vdW): none, so it is a metal. The density of states at the Fermi level, averaged over about 0.1 eV, is 0.77 per eV per atom. Its spin polarisation is 100%, in favour of the majority spin. It is a half-metal: the minority spin has a gap of 4.06 eV, with the Fermi level 2.76 eV above the gap's lower edge."]}, "run_times": {"this_calculation": ["VASP, BEEF-vdW single point, 11 runs (light settings): from 24 s (6 atoms, 48 k-points, spin-polarised) to 4.4 min (12 atoms, 72 k-points, spin-polarised) on 16 vCPUs, summing to 20 min.", "VASP, BEEF-vdW single point, 2 runs (24 atoms, 32 k-points, spin-polarised, light settings): 5.2 to 7.7 min each on 32 vCPUs (AMD EPYC).", "The learned potential PET-OMat, finite-difference Hessian to precondition DFT's relaxation, 10 runs: from 9 s (6 atoms) to 12 s (12 atoms) on 4 vCPUs (AMD EPYC), summing to 1.8 min.", "VASP, BEEF-vdW relaxation, 8 runs (spin-polarised): from 3.9 min (6 atoms, 80 k-points, 5 steps) to 26 min (12 atoms, 256 k-points, 3 steps) on 16 vCPUs (AMD EPYC), summing to 89 min.", "VASP, BEEF-vdW relaxation, 2 runs (24 atoms, spin-polarised): 20 min (54 k-points, 5 steps) and 43 min (128 k-points, 3 steps) on 32 vCPUs.", "VASP, BEEF-vdW single point with band energies (6 atoms, 512 k-points, bands at 231 k-points, spin-polarised): 3.1 min on 16 vCPUs (Intel Xeon).", "Together these used 70 vCPU-hours."]}}